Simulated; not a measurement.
{"formula": "Na2Ni(SeO3)2", "space_group": "P-3", "property": "orbital make-up of the electronic states", "method": {"name": "r²SCAN+U (U = 2.4 eV on Ni), with Löwdin's projections of the states", "program": "our DFT code", "known_error": "In our tests on eleven compounds of Cr to Ni, VASP's U, which acts on other orbitals than our DFT code's, gave the d states 1 to 9 points more of the valence edge, in one made the lowest empty state another band's, and moved the d states' centre up by up to 0.4 eV and the anion's p down by up to 0.6 in the five where those were compared, while another choice of orbitals often changes a share by 10 to 60% of itself."}, "notes": ["Our DFT code projects the states on free atoms' orbitals, made orthogonal by Löwdin's method, and our own script averages over energy, so counts and shares are approximate.", "A shell's centre is the mean energy of the middle 80% of its filled states, over all its element's atoms, and its marks are the means around their 10% and 90% points. Its count includes its share of the bonds, so a formally empty shell has one too.", "What a shell has below the lowest energy that is counted, as in the 2s bands of N, O and F, is left out, so its count can be short.", "Energies are from the valence-band top, and states are counted down to −12 eV. A shell may have gaps between its marks, so its centre is a mean and needn't be a level. Weight in a distant band can pull a mark far out, and the centre too.", "The U lowers the filled states of the shell that it acts on and raises the empty ones, so these figures depend on its size.", "The shares of the highest filled and the lowest empty state are means over any states that are degenerate with them. Those within 0.3 eV can differ, since a flatter band nearby can outweigh that state.", "The rest of the states lies in shells that aren't named, such as most elements' outer s, or in no orbital, as between the atoms. Most metals' empty p shells aren't projected on, so their neighbours' counts and shares take in part of that weight.", "These states are calculated without spin–orbit coupling, which would split Se 4p.", "The remaining notes are on the crystal's structure and ground state.", "In our tests on oxides of divalent Mn or Ni, the gap in r²SCAN with a U was mostly too narrow, by up to 1.8 eV.", "r²SCAN+U can choose the wrong magnetic order, or give one to a crystal that really has none."], "structure": {"cell": {"a": 5.399, "c": 5.822}, "sites": [["Na", "2d", "1/3", "2/3", 0.4052], ["Ni", "1a", 0, 0, 0], ["Se", "2d", "1/3", "2/3", 0.9101], ["O", "6g", 0.1057, 0.3515, 0.7763]], "relaxed_in": "r²SCAN+U (U = 2.4 eV on Ni)", "starting_structure": "a calculated one from the Alexandria database"}, "values": {"filled_shells": {"Ni 3d": {"electrons_per_atom": 8.2, "centre_eV": -2.56, "lower_mark_eV": -5.0, "upper_mark_eV": -0.9}, "Se 4p": {"electrons_per_atom": 2.2, "centre_eV": -4.98, "lower_mark_eV": -6.7, "upper_mark_eV": -1.1}, "O 2p": {"electrons_per_atom": 5.0, "centre_eV": -2.74, "lower_mark_eV": -6.0, "upper_mark_eV": -0.6}}, "shares_within_0.3_eV_of_the_valence_band_top_percent": {"O 2p": 76, "Se 4p": 8, "Ni 3d": 7, "the rest": 9}, "shares_within_0.3_eV_of_the_conduction_band_bottom_percent": {"Ni 3d": 83, "O 2p": 10, "Se 4p": 2, "the rest": 5}, "shares_of_the_highest_filled_state_percent": {"O 2p": 76, "Ni 3d": 8, "Se 4p": 6, "the rest": 10}, "shares_of_the_lowest_empty_state_percent": {"Ni 3d": 82, "O 2p": 7, "Se 4p": 3, "the rest": 7}}, "ground_state": {"method": "r²SCAN+U", "program": "our DFT code", "energy_above_hull_meV_per_atom": 59, "magnetic_order": "antiferromagnetic"}, "run_times": {"this_property": ["Our DFT code, r²SCAN+U single point with density of states (22 atoms, 75 k-points, 660-point k-mesh for the density of states, spin-polarised): 3.9 min on 16 vCPUs (Intel Xeon)."]}}